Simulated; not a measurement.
{"formula": "HgNO2", "space_group": "P2_1/c", "property": "refractive index and optical absorption", "method": {"name": "r²SCAN+rVV10 by independent particles, moved to HSE06's gap, without excitons, local fields, phonons or spin–orbit coupling", "program": "dft", "known_error": "In our tests on three crystals of molecules or rare-gas atoms the refractive index was 6 to 9% too high, partly because their relaxed cells are denser than the measured ones."}, "notes": ["Local fields, which are strong in a molecule or a molecular ion, would lower the index most along its bonds, and can halve the birefringence. If p, d or f levels of Hg form a band edge, spin–orbit coupling mixes them, which can brighten a weak or forbidden transition, though not one that parity forbids, and can shrink the spread between polarisations.", "The onsets rest on HSE06's gap, which is too narrow in such crystals, and leave out excitons, which lower a real edge and so take back much of that error, or reverse it. In our two tests, that gap lay 0.3 and 0.4 eV above the measured edge of absorption.", "Coordinates of k are in the reciprocal axes of the conventional cell.", "The remaining notes are on the crystal's structure and ground state.", "In a crystal of molecules, the gap in r²SCAN+rVV10 was typically 35 to 45% narrower than by G₀W₀ in our tests."], "values": {"refractive_index_at_long_wavelengths": 2.08, "electronic_permittivity": 4.34, "refractive_index_at_589_nm": 2.2, "refractive_index_at_589_nm_by_polarisation": {"at 30° from c": 1.87, "along b": 2.32, "at 48° from a": 2.37}, "birefringence_at_long_wavelengths": 0.417, "birefringence_at_589_nm": 0.5, "abbe_number": 12, "onset_of_direct_absorption_at_1_per_μm_eV": 3.44, "onset_above_band_gap_eV": 0.24, "onset_of_direct_absorption_at_10_per_μm_eV": 3.61, "direct_absorption_at_589_nm_per_μm": 0, "efficiency_of_an_ideal_solar_cell_0.5_μm_thick_by_direct_absorption_percent": 1.6}, "structure": {"cell": {"a": 4.144, "b": 10.736, "c": 6.094, "beta": 108.64}, "sites": [["Hg", "4e", 0.1505, 0.0844, 0.1447], ["N", "4e", 0.3143, 0.711, -0.0022], ["O", "4e", 0.2302, 0.6064, 0.0411], ["O", "4e", 0.3845, 0.2434, 0.3884]], "relaxed_in": "r²SCAN+rVV10", "starting_structure": "a calculated one from the Materials Project"}, "ground_state": {"method": "r²SCAN+rVV10", "program": "dft", "energy_above_hull_meV_per_atom": 147, "magnetic_order": "none"}, "notes_on_the_results": {"notes": ["Every transition is moved up by 1.04 eV, which makes the least direct gap 3.32 eV, as in HSE06. The band gap in HSE06 is 3.20 eV, and without phonons nothing is absorbed between the two.", "The transition across r²SCAN+rVV10's least direct gap, at the zone-boundary point k = (0.5, 0, 0), is weak: its Kane energy 2|p|²/m is 0.26 eV, as a mean over polarisations. The first transition at that point whose mean Kane energy is 1 eV or more lies 0.47 eV higher.", "Some polarisation reaches 1 per μm at 3.33 eV, and at 3.58 eV all of them do, a spread of 0.25 eV. The first polarisation lies at 22° from c and the last nearly perpendicular to the bc plane, 58° apart.", "Up to 10 eV, the mean ε₂, smoothed by 0.1 eV, has 5 peaks, of which the lowest in energy and the most prominent are 3.8 at 3.9 eV, 10 at 4.9 eV, 4.7 at 6.1 eV and 2.2 at 8.8 eV.", "Sunlight (AM1.5G) offers 1.1 mA/cm² above the band gap of 3.20 eV, of which a film 500 nm thick on a mirror, with no reflection at its front, absorbs 0.6 by direct transitions. With only the radiative loss of a perfect absorber with that gap, a film's efficiency would be 1.6%."]}, "run_times": {"this_property": ["HSE06 single point with band energies (16 atoms, 40 k-points, bands at 4 k-points): 23 s on 16 vCPUs (Intel Xeon).", "r²SCAN+rVV10 single point with independent-particle optics (16 atoms, 72 k-points, 127 bands, k·p interpolation between the k-points): 83 s on 4 vCPUs (Intel Xeon).", "r²SCAN+rVV10 single point with independent-particle optics (16 atoms, 72 k-points, 1 k-point for the optics, 25 empty bands): 41 s on 4 vCPUs (Intel Xeon).", "Together these used 14 vCPU-minutes."]}}